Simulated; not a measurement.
{"formula": "V3Sn", "space_group": "Pm-3n", "property": "electric field gradients and quadrupole couplings", "method": {"name": "r²SCAN", "program": "dft", "known_error": "In our tests on 74 crystals, none a known magnet or with a U, 83 quadrupole couplings lay typically 10% from the measured ones, but small ones can be far off, and in four salts with nearly degenerate d orbitals Fe's Mössbauer splittings were mostly 1.6 to 3 times too large."}, "notes": ["The gradients are for atoms at rest. Vzz is the tensor's principal value of largest size. A coupling is the size of eQVzz/h, for the isotope's tabulated quadrupole moment Q (Stone, IAEA, INDC(NDS)-0833, 2021).", "Spin–orbit coupling is left out, which can move the gradients at and beside Sn. In our tests it moved some heavy elements' by next to nothing, and Bi's in Bi₂Se₃ by over half.", "The gradients are those of the magnetic state, whose order, uneven filling of the orbitals or slight distortion can give a site a gradient or an asymmetry that the structure's symmetry forbids. Where it makes a site's atoms differ, the largest is given. An NQR line leaves out the hyperfine field of that order, which would split it.", "The remaining notes are on the crystal's structure and ground state.", "r²SCAN can give a metal moments that are too large, or that the real one lacks, and can choose the wrong order.", "r²SCAN's large moments on V made several metals' volumes over 5% too large in our tests."], "caution": "Some of these results are doubtful; see the notes after them.", "structure": {"cell": {"a": 5.027}, "sites": [["V", "6c", 0.25, 0, 0.5], ["Sn", "2a", 0, 0, 0]], "relaxed_in": "r²SCAN", "starting_structure": "a measured one from the Crystallography Open Database"}, "values": {"sites": {"V": {"Vzz_1e21_V_per_m2": -2.77, "asymmetry": 0.45, "Vzz_axis": "at 21° to its shortest bond (to V)", "isotope": "51V", "quadrupole_coupling_size_MHz": 3.48, "highest_NQR_line_MHz": 0.73}, "Sn": {"Vzz_1e21_V_per_m2": 2.9, "asymmetry": 0.0}}}, "ground_state": {"method": "r²SCAN", "program": "dft", "energy_above_hull_meV_per_atom": 0, "magnetic_order": "antiferromagnetic"}, "notes_on_the_results": {"notes": ["By Löwdin's projections, V's d orbitals hold 3.98 electrons, and dxy + dx²−y² − (dxz + dyz)/2 − dz² is −0.23, with z along the axis of Vzz. These counts move charge from anions to cations, so they compare only between sites with like neighbours, and to about 0.03 electron. A positive imbalance makes Vzz more positive, but uneven p orbitals, which aren't counted, often outweigh it.", "At Sn, a coarser mesh of k-points may change the gradient by up to a quarter, or by 0.04 × 10²¹ V/m² where it is small.", "The remaining notes are on the crystal's structure and ground state.", "In its magnetic order, a distortion strains the crystal by up to 0.3% and shifts atoms by up to 0.04 Å, which is averaged out in the structure that is given.", "Spin–orbit coupling takes the ground state's density of states at the Fermi level from 0.18 to 0.30 per eV per atom."]}, "run_times": {"this_property": ["r²SCAN single point with electric field gradients, 2 runs (8 atoms, spin-polarised): 32 s (1,458 k-points) and 94 s (3,456 k-points) on 16 vCPUs (AMD EPYC).", "r²SCAN single point (8 atoms, 686 k-points, spin-polarised): 76 s on 4 vCPUs (AMD EPYC).", "Together these used 39 vCPU-minutes."]}}